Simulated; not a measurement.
{"material": "amorphous Ti₀.₆Si₀.₄O₂ on AlGaAs₂", "family": "amorphous insulators on silicon, germanium and other cubic channels", "design": {"channel": "AlGaAs2", "host": "Ti", "guest": "Si", "share": 0.4, "nitrogen": 0}, "what": "one cell of amorphous Ti₀.₆Si₀.₄O₂", "formula": "Ti21O70Si14", "method": "Quenched from the melt with the learned potential PET-MAD, which also gave the vibrations, and relaxed with its cell in r²SCAN (our DFT code). The gap with vibrations is from one snapshot, so its difference from the gap at rest is noisy. A gap is at Γ. It passes over one filled level for every 20 anions, and up to as many empty ones that are spread over fewer than ten atoms. The optical permittivity is from r²SCAN in VASP.", "check_against_measurements": {"summary": "This method failed its check, against internal photoemission from one group on 12 channels and photoemission from seven groups on silicon. Between channels, a change in the insulator's conduction edge over the channel's valence edge was 0.68 eV off (root mean square), where 0.5 was allowed and predicting no change gives 0.70. A change of insulator was 0.69 eV off for electrons, against 0.64, and 0.87 for holes, against 0.92. Without silica, both were about twice as far off as predicting no change. Against internal photoemission, the conduction edges of insulators other than silica lay 0.5 eV too low on silicon, on average, and 0.5 eV too high on germanium. Barriers for holes were 0.7 eV too high on average, and Al₂O₃'s and HfO₂'s on silicon 0.9 to 2.3 eV too high. Nine of the alloy channels weren't compared, SiGe among them. The channel's gap, which the barrier for electrons subtracts, is unchecked, as are the density, the permittivity and the bonds.", "properties": {}}, "caveats": ["By our own rule, a cell is partly crystallised if its cations' strongest Bragg peak is over half a perfect crystal's. Glassy ones have 0.15 to 0.4 of it, and some lie between.", "The hybrid's gaps of these glasses can miss those of real films by about 2 eV either way. Silica's is 9.9 eV against a measured 8.9 (Afanas'ev and Stesmans, 2000)."], "quench_ps": 14.1, "partly_crystallised": false, "density_g_cm3": 2.758, "optical_permittivity_zz": 3.28, "gap_ev": {"r2scan": 3.515, "hse06": 4.74, "dielectric_dependent_pbe0": 6.063, "dielectric_dependent_pbe0_with_vibrations": 5.854}, "cations": {"Si": {"anions_around": 4.0, "median_bond_angstrom": 1.619}, "Ti": {"anions_around": 5.238, "median_bond_angstrom": 1.877}}, "largest_force_left_ev_angstrom": 0.049, "structure_from_learned_potential": {"lattice_angstrom": [[11.477, 0.0, 0.0], [0.0, 11.477, 0.0], [0.0, 0.0, 11.477]], "sites_fractional": [["O", 0.5189, 0.1211, 0.7808], ["Si", 0.1261, 0.178, 0.8295], ["Ti", 0.0734, 0.6518, 0.7422], ["O", 0.7675, 0.7134, 0.2879], ["Si", 0.5562, 0.1951, 0.6669], ["O", 0.6134, 0.0326, 0.1405], ["O", 0.4685, 0.883, 0.8702], ["Si", 0.8697, 0.1717, 0.3284], ["O", 0.8112, 0.4037, 0.8222], ["O", 0.411, 0.0657, 0.2207], ["Ti", 0.1691, 0.3508, 0.0658], ["O", 0.5785, 0.4916, 0.9316], ["O", 0.4692, 0.8098, 0.5129], ["Ti", 0.4114, 0.0264, 0.8422], ["O", 0.4383, 0.5037, 0.1524], ["O", 0.8313, 0.3443, 0.5983], ["O", 0.9025, 0.2391, 0.9758], ["O", 0.2181, 0.4775, 0.9662], ["O", 0.0399, 0.7373, 0.61], ["Ti", 0.2554, 0.6267, 0.9585], ["O", 0.0042, 0.1551, 0.3629], ["O", 0.3729, 0.9773, 0.6739], ["Ti", 0.1702, 0.6568, 0.2104], ["O", 0.8044, 0.0403, 0.949], ["O", 0.5302, 0.6403, 0.3459], ["O", 0.4162, 0.3454, 0.3522], ["O", 0.018, 0.0889, 0.8535], ["Ti", 0.6739, 0.5851, 0.3172], ["O", 0.5413, 0.2855, 0.0883], ["O", 0.6242, 0.4274, 0.2721], ["O", 0.1828, 0.8071, 0.2545], ["Ti", 0.4566, 0.6858, 0.1903], ["Ti", 0.8576, 0.3864, 0.9731], ["Ti", 0.8734, 0.4093, 0.4613], ["O", 0.0998, 0.6697, 0.0497], ["O", 0.7798, 0.8661, 0.1219], ["O", 0.3133, 0.3024, 0.1306], ["O", 0.1525, 0.9234, 0.6433], ["Ti", 0.6867, 0.7515, 0.0618], ["O", 0.6425, 0.295, 0.7088], ["Ti", 0.9001, 0.747, 0.2139], ["O", 0.8398, 0.1221, 0.2], ["O", 0.9633, 0.6419, 0.8591], ["O", 0.5469, 0.8134, 0.1239], ["O", 0.0956, 0.2641, 0.7229], ["O", 0.3127, 0.6886, 0.105], ["Ti", 0.763, 0.0244, 0.1032], ["Si", 0.5582, 0.3538, 0.3732], ["O", 0.1145, 0.5079, 0.6948], ["O", 0.8651, 0.6712, 0.065], ["Ti", 0.3293, 0.1969, 0.475], ["Si", 0.887, 0.1321, 0.8835], ["O", 0.182, 0.4741, 0.1916], ["O", 0.8402, 0.3085, 0.3445], ["Ti", 0.4243, 0.1828, 0.1087], ["Ti", 0.5908, 0.4399, 0.0829], ["O", 0.5681, 0.4198, 0.4972], ["Si", 0.503, 0.5607, 0.8328], ["O", 0.2349, 0.0844, 0.7931], ["O", 0.0895, 0.2516, 0.1697], ["Ti", 0.5023, 0.9445, 0.5638], ["Ti", 0.1272, 0.378, 0.6112], ["O", 0.5597, 0.673, 0.7647], ["O", 0.3912, 0.5789, 0.5357], ["O", 0.7469, 0.4123, 0.0766], ["Ti", 0.5079, 0.9464, 0.2431], ["Si", 0.1243, 0.8273, 0.5423], ["O", 0.7825, 0.5325, 0.425], ["O", 0.447, 0.2526, 0.6], ["Si", 0.2405, 0.0285, 0.6584], ["O", 0.6245, 0.6128, 0.138], ["O", 0.1917, 0.7013, 0.826], ["Ti", 0.3295, 0.4433, 0.2454], ["Si", 0.6515, 0.1023, 0.4337], ["O", 0.3899, 0.1013, 0.9796], ["Si", 0.9789, 0.6164, 0.9966], ["Si", 0.7817, 0.3078, 0.7231], ["Si", 0.0961, 0.9113, 0.2938], ["O", 0.7902, 0.0984, 0.4211], ["O", 0.6703, 0.7927, 0.9116], ["O", 0.4172, 0.8157, 0.2887], ["O", 0.6014, 0.2188, 0.3744], ["Si", 0.1189, 0.1689, 0.2801], ["O", 0.3067, 0.603, 0.311], ["O", 0.016, 0.6516, 0.2627], ["Ti", 0.4301, 0.4349, 0.5861], ["O", 0.4012, 0.6226, 0.9048], ["O", 0.2169, 0.1333, 0.5707], ["O", 0.4603, 0.4674, 0.7358], ["O", 0.0734, 0.9004, 0.4335], ["Si", 0.5747, 0.8088, 0.8046], ["O", 0.227, 0.2212, 0.3531], ["O", 0.5959, 0.888, 0.6891], ["O", 0.2762, 0.3706, 0.5556], ["O", 0.1642, 0.2488, 0.9425], ["O", 0.0304, 0.4093, 0.4892], ["O", 0.2402, 0.7602, 0.4972], ["O", 0.4064, 0.0646, 0.4707], ["Ti", 0.3737, 0.6993, 0.4392], ["O", 0.8285, 0.1807, 0.7647], ["O", 0.6173, 0.1004, 0.5744], ["O", 0.5931, 0.9802, 0.3881], ["O", 0.9704, 0.8884, 0.2342], ["O", 0.984, 0.4744, 0.0168], ["O", 0.1496, 0.0332, 0.2485]]}, "structure_after_r2scan": {"lattice_angstrom": [[11.749, 0.291, -0.203], [0.291, 11.241, 0.229], [-0.203, 0.229, 11.497]], "sites_fractional": [["O", 0.5182, 0.1059, 0.7784], ["Si", 0.1293, 0.1645, 0.8447], ["Ti", 0.0769, 0.651, 0.7265], ["O", 0.7661, 0.6908, 0.2393], ["Si", 0.5617, 0.1825, 0.6681], ["O", 0.5865, 0.0535, 0.133], ["O", 0.4647, 0.8707, 0.8788], ["Si", 0.8617, 0.1703, 0.339], ["O", 0.7916, 0.4061, 0.8345], ["O", 0.4026, 0.0685, 0.2296], ["Ti", 0.1849, 0.344, 0.0643], ["O", 0.5768, 0.4726, 0.9317], ["O", 0.4741, 0.8054, 0.5149], ["Ti", 0.4104, 0.0197, 0.8447], ["O", 0.439, 0.5017, 0.1479], ["O", 0.8258, 0.3591, 0.6151], ["O", 0.9136, 0.2495, 0.9872], ["O", 0.2127, 0.4728, 0.9569], ["O", 0.0495, 0.7376, 0.5885], ["Ti", 0.2542, 0.6223, 0.9455], ["O", 0.9984, 0.1577, 0.3522], ["O", 0.3683, 0.9655, 0.6788], ["Ti", 0.1759, 0.6616, 0.1926], ["O", 0.8076, 0.0544, 0.968], ["O", 0.5373, 0.6445, 0.3415], ["O", 0.4181, 0.3439, 0.363], ["O", 0.0248, 0.0821, 0.8812], ["Ti", 0.6738, 0.5787, 0.3118], ["O", 0.5474, 0.2851, 0.0933], ["O", 0.6201, 0.4236, 0.2791], ["O", 0.1808, 0.8128, 0.2386], ["Ti", 0.4477, 0.6831, 0.1849], ["Ti", 0.8541, 0.399, 0.982], ["Ti", 0.8708, 0.4103, 0.4758], ["O", 0.1074, 0.6758, 0.0305], ["O", 0.7574, 0.8859, 0.1425], ["O", 0.3251, 0.2989, 0.1352], ["O", 0.1498, 0.9293, 0.6288], ["Ti", 0.6742, 0.7594, 0.0856], ["O", 0.6471, 0.2773, 0.7126], ["Ti", 0.9047, 0.7538, 0.1976], ["O", 0.8133, 0.1352, 0.2116], ["O", 0.9692, 0.6616, 0.8381], ["O", 0.5367, 0.8244, 0.1321], ["O", 0.0962, 0.2546, 0.7351], ["O", 0.3132, 0.6941, 0.0891], ["Ti", 0.7418, 0.0426, 0.1101], ["Si", 0.5592, 0.3487, 0.3816], ["O", 0.1148, 0.4983, 0.6922], ["O", 0.8842, 0.7141, 0.0437], ["Ti", 0.3277, 0.2005, 0.4771], ["Si", 0.8971, 0.1373, 0.9042], ["O", 0.1941, 0.4811, 0.1829], ["O", 0.8286, 0.307, 0.3688], ["Ti", 0.4468, 0.1674, 0.1072], ["Ti", 0.5932, 0.4363, 0.0865], ["O", 0.5715, 0.414, 0.5028], ["Si", 0.5021, 0.5493, 0.8318], ["O", 0.2318, 0.0655, 0.8006], ["O", 0.0901, 0.271, 0.1691], ["Ti", 0.4971, 0.9393, 0.5747], ["Ti", 0.1325, 0.3642, 0.6164], ["O", 0.5628, 0.6643, 0.7775], ["O", 0.3905, 0.5753, 0.5201], ["O", 0.7503, 0.4215, 0.0899], ["Ti", 0.5011, 0.9453, 0.2526], ["Si", 0.1283, 0.8339, 0.5279], ["O", 0.7826, 0.5425, 0.4267], ["O", 0.4537, 0.2467, 0.5969], ["Si", 0.2388, 0.0248, 0.6619], ["O", 0.603, 0.6147, 0.1294], ["O", 0.1948, 0.6985, 0.8073], ["Ti", 0.3376, 0.4402, 0.2398], ["Si", 0.658, 0.0887, 0.44], ["O", 0.3966, 0.1004, 0.977], ["Si", 0.983, 0.6381, 0.9776], ["Si", 0.7783, 0.3089, 0.7354], ["Si", 0.0919, 0.9174, 0.2764], ["O", 0.7951, 0.0854, 0.432], ["O", 0.6674, 0.7876, 0.9286], ["O", 0.4089, 0.8209, 0.2888], ["O", 0.6045, 0.2108, 0.3788], ["Si", 0.1129, 0.1764, 0.2776], ["O", 0.3188, 0.6119, 0.2958], ["O", 0.0236, 0.6564, 0.2435], ["Ti", 0.431, 0.4302, 0.5816], ["O", 0.3963, 0.6066, 0.8968], ["O", 0.2242, 0.1441, 0.5816], ["O", 0.4636, 0.4626, 0.7301], ["O", 0.0708, 0.9058, 0.4155], ["Si", 0.5747, 0.7997, 0.8183], ["O", 0.2188, 0.2188, 0.3578], ["O", 0.5923, 0.8809, 0.7018], ["O", 0.2772, 0.3687, 0.5568], ["O", 0.1794, 0.2322, 0.9526], ["O", 0.0259, 0.3943, 0.4985], ["O", 0.2471, 0.7725, 0.4873], ["O", 0.4065, 0.0607, 0.4775], ["Ti", 0.3776, 0.7097, 0.4305], ["O", 0.8442, 0.1842, 0.7779], ["O", 0.6206, 0.0846, 0.5783], ["O", 0.5994, 0.9732, 0.3867], ["O", 0.968, 0.8984, 0.2152], ["O", 0.9713, 0.4964, 0.0062], ["O", 0.1426, 0.0422, 0.2356]]}, "run_times": ["r²SCAN and HSE06 on the channel's crystal in our DFT code (8 atoms): 41 s on 16 vCPUs (AMD EPYC).", "melt, quench and vibrations of the glass with PET-MAD, 6 runs (105 atoms): 3,016 to 3,149 s each on 4 vCPUs (AMD EPYC).", "r²SCAN relaxation of the glass in our DFT code, 6 runs (105 atoms): 225 to 812 s each on 16 vCPUs (AMD EPYC, Intel Xeon).", "levels of the glass in our DFT code, once with HSE06 and twice with dielectric-dependent PBE0, 6 runs (105 atoms): 251 to 456 s each on 16 vCPUs (AMD EPYC, Intel Xeon).", "melt and quench of the insulator on the channel with PET-MAD, 10 runs (235 atoms): 505 to 1,388 s each on 16 vCPUs (AMD EPYC, Intel Xeon).", "r²SCAN relaxation of the stack in our DFT code, 10 runs (235 atoms): 285 to 1,510 s each on 16 vCPUs (AMD EPYC, Intel Xeon)."]}